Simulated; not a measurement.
{"formula": "KSbTe2S6", "space_group": "R3", "property": "refractive index and optical absorption", "method": {"name": "r²SCAN+rVV10 by independent particles, moved to HSE06's gap, without excitons, local fields, phonons or spin–orbit coupling", "program": "dft", "known_error": "In our tests on 54 crystals with direct gaps over 1.2 eV, it missed the refractive index measured below the gap by 3% on average, while Abbe numbers were about a quarter too high, and absorption near the edge was often only half the measured."}, "notes": ["Local fields, which are strong in a molecule or a molecular ion, would lower the index most along its bonds, and can halve the birefringence. If p, d or f levels of Sb and Te form a band edge, spin–orbit coupling mixes them, which can brighten a weak or forbidden transition, though not one that parity forbids.", "The onsets share the error of HSE06's gap. In our tests on 150 semiconductors to which it gave 1 to 4 eV, HSE06 missed the measured gap by 0.3 eV on average, and was up to about 1 eV too narrow in ionic ones.", "Coordinates of k are in the reciprocal axes of the conventional cell.", "The remaining notes are on the crystal's structure and ground state.", "The gap in r²SCAN+rVV10 is typically 20 to 30% too narrow, by our tests.", "With spin–orbit coupling a gap in r²SCAN+rVV10 is usually too narrow, so it needn't be nearer the real one than the gap without."], "caution": "Some of these results are doubtful; see the notes after them.", "structure": {"cell": {"a": 6.855, "c": 21.112}, "sites": [["K", "3a", 0, 0, 0], ["Sb", "3a", 0, 0, 0.4704], ["Te", "3a", 0, 0, 0.26], ["Te", "3a", 0, 0, 0.7893], ["S", "9b", 0.0043, 0.4313, 0.0604], ["S", "9b", 0.0287, 0.691, 0.8835]], "relaxed_in": "r²SCAN+rVV10", "starting_structure": "a calculated one from the Alexandria database"}, "values": {"refractive_index_at_long_wavelengths": 2.94, "electronic_permittivity": 8.62, "refractive_index_at_589_nm": 3.7, "refractive_index_at_589_nm_by_polarisation": {"across c": 3.93, "along c": 3.21}, "birefringence_at_long_wavelengths": 0.31, "birefringence_at_589_nm": 0.713, "abbe_number": null, "onset_of_direct_absorption_at_1_per_μm_eV": 1.69, "onset_above_band_gap_eV": 0.08, "onset_of_direct_absorption_at_10_per_μm_eV": 2.21, "direct_absorption_at_589_nm_per_μm": 7.4, "efficiency_of_an_ideal_solar_cell_0.5_μm_thick_by_direct_absorption_percent": 27.2}, "ground_state": {"method": "r²SCAN+rVV10", "program": "dft", "energy_above_hull_meV_per_atom": 59, "magnetic_order": "none"}, "notes_on_the_results": {"notes": ["Every transition is moved up by 0.37 eV, which makes the least direct gap 1.69 eV, as in HSE06. The band gap in HSE06 is 1.62 eV, and without phonons nothing is absorbed between the two.", "The transition across r²SCAN+rVV10's least direct gap, at a point near k = (0.01, 0.05, 0.35), is weak: its Kane energy 2|p|²/m is 0.80 eV, as a mean over polarisations (1.0 across c and 0.39 along c). The first transition at that point whose mean Kane energy is 1 eV or more lies 1.39 eV higher.", "Up to 9 eV, the mean ε₂, smoothed by 0.1 eV, has peaks of 12 at 3.3 eV, 9.2 at 4.5 eV and 4.5 at 7.7 eV.", "Light of 589 nm lies above the direct gap, so the index there is the real part of a complex one, which we haven't tested and which can change fast with the wavelength. The mean index rises by 0.2638 from 656 to 486 nm, for an Abbe number of 10.3, which doesn't count, since the crystal absorbs at or near those wavelengths.", "Sunlight (AM1.5G) offers 24.9 mA/cm² above the band gap of 1.62 eV, of which a film 500 nm thick on a mirror, with no reflection at its front, absorbs 22.5 by direct transitions. With only the radiative loss of a perfect absorber with that gap, a film's efficiency would be 27.2%.", "Spin–orbit coupling, which is left out, narrows the least direct gap by 0.17 eV, and may move the onsets by as much. The absorption at 589 nm could then be much stronger."]}, "run_times": {"this_property": ["HSE06 single point with band energies (10 atoms, 4×4×4 k-mesh, bands at 2 k-points): 39 s on 16 vCPUs (Intel Xeon).", "r²SCAN+rVV10 single point with independent-particle optics (10 atoms, 4×4×4 k-mesh, 97 bands, k·p interpolation between the k-points): 54 s on 4 vCPUs (Intel Xeon).", "r²SCAN+rVV10 single point with independent-particle optics (10 atoms, 4×4×4 k-mesh, 1 k-point for the optics, 17 empty bands): 79 s on 4 vCPUs (Intel Xeon).", "Together these used 19 vCPU-minutes."]}}